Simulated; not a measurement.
{"formula": "AcGeMoO6", "space_group": "P312", "property": "magnetic ground state among collinear orders", "method": {"name": "r²SCAN+U (U = 2.7 eV on Mo)", "program": "dft", "known_error": "On oxides and halides with a U in our tests, it told rightly whether a magnet has a net moment or is an antiferromagnet in 158 of 184, missed measured ordered moments by 0.3 μB on average, and gave an order to 10 of 11 that really have none."}, "notes": ["The moments are spins alone, and a site's is that within a sphere whose radius is about 0.4 of its atom's shortest bond. That holds only a third to three quarters of a 4d or 5d ion's spin.", "The values with spin–orbit coupling rest on a further run, with no atom moved and the spins started along c. All the others leave it out.", "The gap in r²SCAN+U may be too narrow, but a U on Mo or W can also open a gap in a crystal that is really a metal.", "A U can give moments to a compound with one d electron that really has none, as it does the metal SrVO₃, and VO₂, whose ions really pair."], "caution": "Some of these results are doubtful; see the notes after them.", "structure": {"cell": {"a": 5.174, "c": 5.308}, "sites": [["Ac", "1a", 0, 0, 0], ["Ge", "1d", "1/3", "2/3", 0.5], ["Mo", "1f", "2/3", "1/3", 0.5], ["O", "6l", 0.0106, 0.395, 0.2961]], "relaxed_in": "r²SCAN+U (U = 2.7 eV on Mo)", "starting_structure": "a calculated one from the Alexandria database"}, "values": {"magnetic_order": "antiferromagnetic", "kind_of_order_is_decided_in_this_method": true, "net_moment_μB_per_formula_unit": 0.0, "site_moments_μB": {"Mo": [0.56, -0.56]}, "with_spin_orbit": {"sizes_of_spin_moments_μB": {"Mo": 0.56}}, "without_it_on_the_same_k_points": {"sizes_of_spin_moments_μB": {"Mo": 0.56}}, "list_of_orders": [{"order": "the ground state's order (spins opposed in 2/3 of the Mo–Mo pairs at 5.17 Å and all at 5.31 Å)", "energy_meV_per_magnetic_atom": -6.5}, {"order": "spins opposed in 2/3 of the Mo–Mo pairs at 5.17 Å and half at 5.31 Å", "energy_meV_per_magnetic_atom": -6.3}, {"order": "spins opposed in 2/3 of the Mo–Mo pairs at 5.17 Å and none at 5.31 Å", "energy_meV_per_magnetic_atom": -6.0}, {"order": "spins opposed in none of the Mo–Mo pairs at 5.17 Å and all at 5.31 Å", "energy_meV_per_magnetic_atom": -0.5}, {"order": "parallel spins", "energy_meV_per_magnetic_atom": 0}]}, "ground_state": {"method": "r²SCAN+U", "program": "dft", "energy_above_hull_meV_per_atom": 35}, "notes_on_the_results": {"notes": ["By their coarse meshes of k-points, the list's energies can be several meV off.", "Spins are opposed in 2/3 of the Mo–Mo pairs at 5.17 Å and in all at 5.31 Å. The spins form alternating (101) layers, 3.4 Å apart.", "This is the lowest state found from six collinear starts. The list's distances and energies, per Mo, are from rougher runs with fewer k-points, on the structure relaxed from parallel spins. With the full k-points, and relaxed only where that promised a gain, this state lies 6.4 meV per Mo below parallel spins. Relaxing this order promised next to no gain, so its structure is the one to which the parallel start relaxed. The list leaves out the state without moments, which lies at +662.", "The electrons with a U may settle in several states, and this is the lowest that a search found in this cell."]}}